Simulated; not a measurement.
{"formula": "Rb2PdI3F", "space_group": "Amm2", "property": "refractive index and optical absorption", "method": {"name": "r²SCAN+rVV10 by independent particles, moved to HSE06's gap, without excitons, local fields, phonons or spin–orbit coupling", "program": "dft", "known_error": "In our tests on 54 crystals with direct gaps over 1.2 eV, it missed the refractive index measured below the gap by 3% on average, while Abbe numbers were about a quarter too high, and absorption near the edge was often only half the measured."}, "notes": ["The onsets share the error of HSE06's gap. We have no test on such crystals, and in our tests on nine compounds of Pd, Pt or Ir without moments, none an oxide, fluoride or chloride, HSE06 missed the measured gap by 0.3 eV on average, either way.", "Coordinates of k are in the reciprocal axes of the conventional cell."], "caution": "Some of these results are doubtful; see the notes after them.", "values": {"refractive_index_at_long_wavelengths": 2.03, "electronic_permittivity": 4.14, "refractive_index_at_589_nm": 2.24, "refractive_index_at_589_nm_by_polarisation": {"along a": 1.8, "along b": 2.61, "along c": 2.23}, "birefringence_at_long_wavelengths": 0.492, "birefringence_at_589_nm": 0.806, "abbe_number": null, "onset_of_direct_absorption_at_1_per_μm_eV": 2.47, "onset_above_band_gap_eV": 0.93, "onset_of_direct_absorption_at_10_per_μm_eV": 2.59, "direct_absorption_at_589_nm_per_μm": 0.014, "efficiency_of_an_ideal_solar_cell_0.5_μm_thick_by_direct_absorption_percent": 7.7}, "structure": {"cell": {"a": 4.334, "b": 9.41, "c": 11.828}, "sites": [["Rb", "4d", 0, 0.1926, 0], ["Pd", "2b", 0.5, 0, 0.2361], ["I", "2b", 0.5, 0, 0.452], ["I", "4e", 0.5, 0.2198, 0.739], ["F", "2b", 0.5, 0, 0.0583]], "relaxed_in": "r²SCAN+rVV10", "starting_structure": "a calculated one from the Open Quantum Materials Database"}, "ground_state": {"method": "r²SCAN+rVV10", "program": "dft", "energy_above_hull_meV_per_atom": 50, "magnetic_order": "none"}, "notes_on_the_results": {"notes": ["Every transition is moved up by 0.85 eV, which makes the least direct gap 1.67 eV, as in HSE06. The band gap in HSE06 is 1.54 eV, and without phonons nothing is absorbed between the two.", "The transition across r²SCAN+rVV10's least direct gap, at the zone-boundary point k = (0, 0, 1), is forbidden or nearly so: its Kane energy 2|p|²/m is under 0.01 eV. The first transition at that point whose mean Kane energy is 1 eV or more lies 1.22 eV higher.", "Direct absorption that is under 1 per μm, but can still matter in a thick piece, begins at the least direct gap of 1.67 eV.", "Some polarisation reaches 1 per μm at 2.43 eV, and at 5.01 eV all of them do, a spread of 2.58 eV. By axis, it is first reached at 5.01 eV along a, 2.43 eV along b and 2.56 eV along c.", "Up to 9 eV, the mean ε₂, smoothed by 0.1 eV, has peaks of 3.6 at 3.6 eV, 2.9 at 5.5 eV and 4.7 at 8.5 eV.", "Light of 589 nm lies above the direct gap, so the index there is the real part of a complex one, which we haven't tested and which can change fast with the wavelength. The mean index rises by 0.4818 from 656 to 486 nm, for an Abbe number of 2.6, which doesn't count, since the crystal absorbs at or near those wavelengths.", "Sunlight (AM1.5G) offers 27.8 mA/cm² above the band gap of 1.54 eV, of which a film 500 nm thick on a mirror, with no reflection at its front, absorbs 7.0 by direct transitions. With only the radiative loss of a perfect absorber with that gap, a film's efficiency would be 7.7%. That is as uncertain as the absorption near the edge.", "The shift exceeds the gap that it corrects, so the strength of the absorption near the edge is uncertain. If p, d or f levels of I form a band edge, spin–orbit coupling mixes them, which can brighten a weak or forbidden transition, though not one that parity forbids, and can shrink the spread between polarisations.", "Spin–orbit coupling, which is left out, narrows the least direct gap by 0.06 eV, and may move the onsets by as much.", "The remaining notes are on the crystal's structure and ground state.", "In our tests on compounds of Rh, Ir, Pd, Pt or Au with oxygen or a halogen, so narrow a gap in r²SCAN+rVV10 was typically 45 to 65% narrower than HSE06's, which may itself be too wide."]}, "run_times": {"this_property": ["HSE06 single point with band energies (7 atoms, 54 k-points, bands at 6 k-points): 26 s on 16 vCPUs (Intel Xeon).", "r²SCAN+rVV10 single point with independent-particle optics (7 atoms, 120 k-points, 60-point k-mesh for the optics, 94 bands, k·p interpolation between the k-points): 1.8 min on 4 vCPUs (Intel Xeon).", "r²SCAN+rVV10 single point with independent-particle optics (7 atoms, 120 k-points, 1 k-point for the optics, 18 empty bands): 37 s on 4 vCPUs (Intel Xeon).", "Together these used 17 vCPU-minutes."]}}